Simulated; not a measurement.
{"formula": "Sc2ZrRu5Si2", "space_group": "P4/mbm", "property": "Bader charges", "method": {"name": "r²SCAN, with Bader's analysis of the density", "program": "our DFT code", "known_error": "In our tests on over 100 crystals, our DFT code's and VASP's mean charges of an element differed by 0.01 e in the median, and by about 0.3 e at most, in perchlorates, where our DFT code's match a calculation with all the electrons."}, "notes": ["Sites are numbered by element in the order of the structure's list, and are given only where an element's atoms differ by 0.05 e or more.", "A Bader charge is not an oxidation state: in a salt it's usually smaller, and in an alloy it also counts how the atoms share the space.", "Our own script averages the atoms' charges, and gives any maximum of the density on a bond between two like atoms of a non-metal or metalloid to those atoms.", "Electrons between the atoms, as in an electride, count as an atom's unless the density has a maximum there."], "structure": {"cell": {"a": 9.834, "c": 3.23}, "sites": [["Sc", "4g", 0.1725, 0.6725, 0], ["Zr", "2a", 0, 0, 0], ["Ru", "2c", 0, 0.5, 0.5], ["Ru", "8j", 0.0707, 0.2109, 0.5], ["Si", "4g", 0.3731, 0.8731, 0]], "relaxed_in": "r²SCAN", "starting_structure": "a calculated one from the Alexandria database"}, "values": {"mean_charges_e": {"Sc": 1.64, "Zr": 1.5, "Ru": -1.24, "Si": 0.71}, "charges_of_unlike_sites_e": {"Ru1": -1.09, "Ru2": -1.28}, "mean_basin_volumes_Å3": {"Sc": 10.7, "Zr": 12.8, "Ru": 20.4, "Si": 10.1}}, "ground_state": {"method": "r²SCAN", "program": "our DFT code", "energy_above_hull_meV_per_atom": 23, "magnetic_order": "none"}, "run_times": {"this_property": ["Our DFT code, r²SCAN single point with Bader charges (20 atoms, 288 k-points): 46 s on 16 vCPUs (Intel Xeon)."]}}